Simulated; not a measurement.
{"formula": "Tl3Co2Cl8", "space_group": "C2/m", "property": "magnetic ground state among collinear orders", "method": {"name": "r²SCAN+U+rVV10 (U = 2.3 eV on Co)", "program": "dft", "known_error": "On oxides and halides with a U in our tests, it told rightly whether a magnet has a net moment or is an antiferromagnet in 158 of 184, missed measured ordered moments by 0.3 μB on average, and gave an order to 10 of 11 that really have none. Its competing phases and elements may have used any of our builds. Put on one zero, their energies agreed within 0.13 meV per atom in nine of ten, but about one magnetic run in fifty ended in another state."}, "notes": ["The moments are spins alone, and a site's is that within a sphere whose radius is about 0.4 of its atom's shortest bond.", "A label such as Tl1 counts that element's sites, in the structure's order.", "The values with spin–orbit coupling rest on a further run, with no atom moved and the spins started along c. All the others leave it out.", "With a U, an order of the d orbitals can distort a crystal far more than it really does."], "caution": "Some of these results are doubtful; see the notes after them.", "structure": {"cell": {"a": 12.123, "b": 7.029, "c": 9.646, "beta": 119.06}, "sites": [["Tl", "2a", 0, 0, 0], ["Tl", "4i", 0.2219, 0, 0.6122], ["Co", "4i", 0.403, 0, 0.2116], ["Cl", "4i", 0.2741, 0, 0.3143], ["Cl", "4i", 0.2767, 0, 0.9506], ["Cl", "8j", 0.0306, 0.2482, 0.2962]], "relaxed_in": "r²SCAN+U+rVV10 (U = 2.3 eV on Co)", "starting_structure": "a calculated one from the Alexandria database"}, "values": {"magnetic_order": "antiferromagnetic", "kind_of_order_is_decided_in_this_method": true, "net_moment_μB_per_formula_unit": 0.0, "site_moments_μB": {"Tl1": [0.05, -0.05], "Co": [2.65, -2.65], "Cl2": [0.09, -0.09], "Cl1": [0.1, -0.1], "Cl3": [0.1, -0.1]}, "with_spin_orbit": {"sizes_of_spin_moments_μB": {"Co": 2.65}}, "without_it_on_the_same_k_points": {"sizes_of_spin_moments_μB": {"Co": 2.65}}, "list_of_orders": [{"order": "the ground state's order (spins opposed in all of the Co–Co pairs at 4.89 Å, none at 5.35 Å and none at 5.64 Å)", "energy_meV_per_magnetic_atom": -4.8}, {"order": "spins opposed in all of the Co–Co pairs at 4.89 Å, half at 5.35 Å and all at 5.64 Å", "energy_meV_per_magnetic_atom": -1.3}, {"order": "spins opposed in none of the Co–Co pairs at 4.89 Å, half at 5.35 Å and all at 5.64 Å", "energy_meV_per_magnetic_atom": -0.8}, {"order": "parallel spins", "energy_meV_per_magnetic_atom": 0}]}, "ground_state": {"method": "r²SCAN+U+rVV10", "program": "dft", "energy_above_hull_meV_per_atom": 105}, "notes_on_the_results": {"notes": ["By their coarse meshes of k-points, the list's energies can be several meV off.", "The crystal's relaxation began in space group R-3m with 13 atoms in the primitive cell, and didn't keep that symmetry.", "Spins are opposed in all of the Co–Co pairs at 4.88 Å and in none at 5.30 Å. The spins form (001) layers 3.6 to 4.9 Å apart, two up and two down.", "This is the lowest state found from 18 collinear starts. The list's distances and energies, per Co, are from rougher runs with fewer k-points, on the structure relaxed from parallel spins. With the two compared states relaxed and with the full k-points, this state lies 7.9 meV per Co below parallel spins. The list leaves out further states, from +2.8 up.", "The electrons with a U may settle in several states, and this is the lowest that a search found in this cell. The orbitals with a U have less symmetry than the starting structure, and the atoms were free to follow. A run that starts from free atoms' orbitals, with high parallel spins, ends instead in another metallic state. That lies 5 meV per atom above the lowest state that a search of the orbitals finds, with both on a starting guess that a learned potential had relaxed and DFT hadn't.", "The ground state's Fermi level lies about 0.2 eV below a gap of about 2.7 eV, with 2 holes between them for every 26 atoms.", "The crystal comes out as a metal with its U, which suits insulators: a U favours moments, and an order of charges or orbitals that would open a gap can be missed."]}}